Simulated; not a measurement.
{"formula": "Rb2MnSnSe4", "space_group": "Fddd", "property": "magnetic ground state among collinear orders", "method": {"name": "r²SCAN+rVV10", "program": "dft", "known_error": "On insulators without a U in our tests, it told rightly whether a magnet has a net moment or is an antiferromagnet in 124 of 135, missed measured ordered moments by 0.4 μB on average, and gave an order to 9 of 22 that really have none. Its competing phases and elements may have used any of our builds. Put on one zero, their energies agreed within 0.13 meV per atom in nine of ten, but about one magnetic run in fifty ended in another state."}, "notes": ["The moments are spins alone, and a site's is that within a sphere whose radius is about 0.4 of its atom's shortest bond.", "The values with spin–orbit coupling rest on a further run, with no atom moved and the spins started along c. All the others leave it out.", "Without a U, the gap in r²SCAN+rVV10 of a compound with moments on an open d shell can be several times too narrow."], "caution": "Some of these results are doubtful; see the notes after them.", "values": {"magnetic_order": "antiferromagnetic", "kind_of_order_is_decided_in_this_method": true, "net_moment_μB_per_formula_unit": 0.0, "site_moments_μB": {"Mn": [4.28, -4.28]}, "with_spin_orbit": {"sizes_of_spin_moments_μB": {"Mn": 4.28}}, "without_it_on_the_same_k_points": {"sizes_of_spin_moments_μB": {"Mn": 4.28}}, "list_of_orders": [{"order": "the ground state's order (spins opposed in all of the Mn–Mn pairs at 6.28 Å and 1/4 at 7.05 Å)", "energy_meV_per_magnetic_atom": -3.5}, {"order": "spins opposed in all of the Mn–Mn pairs at 6.28 Å and 3/4 at 7.05 Å", "energy_meV_per_magnetic_atom": -3.0}, {"order": "spins opposed in none of the Mn–Mn pairs at 6.28 Å and half at 7.05 Å", "energy_meV_per_magnetic_atom": -1.2}, {"order": "spins opposed in none of the Mn–Mn pairs at 6.28 Å and all at 7.05 Å", "energy_meV_per_magnetic_atom": -0.3}, {"order": "parallel spins", "energy_meV_per_magnetic_atom": 0}]}, "structure": {"origin_choice": 2, "cell": {"a": 6.283, "b": 14.004, "c": 23.646}, "sites": [["Rb", "16g", 0.125, 0.125, 0.4424], ["Mn", "8a", 0.125, 0.125, 0.125], ["Sn", "8b", 0.125, 0.125, 0.625], ["Se", "32h", 0.1197, 0.2732, 0.9348]], "relaxed_in": "r²SCAN+rVV10", "starting_structure": "a calculated one, made by putting other elements into a structure from the Materials Project or the Crystallography Open Database and relaxing it with the learned potential PET-OMat"}, "ground_state": {"method": "r²SCAN+rVV10", "program": "dft", "energy_above_hull_meV_per_atom": 27}, "notes_on_the_results": {"notes": ["By their coarse meshes of k-points, the list's energies can be several meV off.", "Spins are opposed in all of the Mn–Mn pairs at 6.28 Å and in 1/4 at 7.05 Å. The spins form (111) layers 1.4 to 4.2 Å apart, two up and two down. With its spins parallel, the net moment is 5.00 μB per formula unit, which counts the spin outside the spheres too.", "This is the lowest state found from five collinear starts. The list's distances and energies, per Mn, are from rougher runs with fewer k-points, on the structure relaxed from parallel spins. With the full k-points, and relaxed only where that promised a gain, this state lies 3.5 meV per Mn below parallel spins. Relaxing this order promised next to no gain, so its structure is the one to which the parallel start relaxed."]}}